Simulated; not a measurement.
{"formula": "EuHgBr2", "space_group": "R-3m", "property": "band gap", "method": {"name": "HSE06, without phonons or spin–orbit coupling, but for the values that name the coupling", "program": "our DFT code", "known_error": "In our tests on three rock-salt chalcogenides of divalent europium, HSE06's gap was 1 to 1.5 eV narrower than the measured one, and we have no test on its other compounds."}, "notes": ["With divalent europium this gap depends on the code: VASP's is usually about 0.3 eV narrower than our DFT code's.", "That is with the moments along c, and is only an estimate, since a magnet's band edges may be other states in the two methods.", "Coordinates of k are in the reciprocal axes of the conventional cell.", "The remaining notes are on the crystal's structure and ground state.", "r²SCAN can make the volume of a compound of divalent Eu 5% too small.", "r²SCAN puts europium's filled 4f states too high, so the real gap may be much wider than r²SCAN's.", "r²SCAN+rVV10 can choose the wrong magnetic order, or give one to a crystal that really has none."], "caution": "The crystal's structure or ground state is in some doubt; see the notes after the results.", "structure": {"cell": {"a": 4.382, "c": 26.883}, "sites": [["Eu", "3a", 0, 0, 0], ["Hg", "3b", 0, 0, 0.5], ["Br", "6c", 0, 0, 0.273]], "relaxed_in": "r²SCAN+rVV10", "starting_structure": "a calculated one from the Alexandria database"}, "values": {"band_gap_eV": 3.15, "gap_type": "direct", "valence_top_at": "zone-boundary point k = (0, 0, 1.5)", "conduction_bottom_at": "zone-boundary point k = (0, 0, 1.5)", "least_direct_gap_eV": 3.15, "band_gap_with_spin_orbit_eV": 2.91}, "ground_state": {"method": "r²SCAN+rVV10", "program": "our DFT code", "energy_above_hull_meV_per_atom": 154, "band_gap_eV": 1.15, "band_gap_with_spin_orbit_eV": 0.91, "magnetic_order": "ferromagnetic", "kind_of_order_is_decided_in_this_method": false}, "notes_on_the_results": {"notes": ["Both edges belong to the majority spin.", "The gap with spin–orbit coupling is HSE06's, less the 0.24 eV that the coupling takes from the gap in r²SCAN+rVV10 on this structure.", "The remaining notes are on the crystal's structure and ground state.", "The crystal's strongest bonds, judged by their lengths, formed layers before its relaxation, and now form a three-dimensional network.", "The magnetic order is undecided, since the lowest states are too close to rank with confidence."]}, "run_times": {"this_property": ["Our DFT code, HSE06 single point with band energies (4 atoms, 50 k-points, bands at 4 k-points, spin-polarised): 24 s on 16 vCPUs (Intel Xeon)."]}}